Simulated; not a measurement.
{"fragment": "Al(CH3)", "formula": "AlCH3", "covered_by": "Cl*, 4 in the cell, or 4.0 a nm²", "face": "RhAl(110)", "about": "Part of a network of reactions for the thermal atomic layer deposition of RhAl on itself. The slab was cut from the crystal at rev-vdW-DF2's lattice (a = 2.990 Å), and is 6.4 Å thick, with its lowest 50% of atoms held and Al and Rh outermost. In rev-vdW-DF2 it had the lowest surface energy of 8 endings of 5 low-index faces that aren't polar, each in its smallest cell, at chemical potentials midway between those of the film's equilibria with its two neighbouring solids. In rev-vdW-DF2's tests of this slab with Cl, CO and an adatom, a finer k-mesh than the energies' moved an energy of adsorption by up to 0.04 eV (2.3%), a wider cell (where the site was the same) by 0.009 eV (0.5%), and more held layers by 0.06 eV (3.7%), where the percentages are of those energies' mean size.", "method": "Plane-wave PAW DFT in our DFT code. rev-vdW-DF2 made the structures and vibrations, from starts that learned potentials proposed, and r²SCAN+rVV10, optB88-vdW and RPBE are single points on those structures. optB88-vdW is close kin to rev-vdW-DF2, so their agreement shows little. RPBE has no dispersion, so it binds large fragments too weakly, to the slab and to each other. A star marks what is adsorbed. Energies are electronic, with no zero-point energy unless they say so. PET-MAD ran with D3 dispersion. The slab is Al32Rh32, with its lowest 32 atoms held, in a cell of 1.01 nm² by 25 Å, with a dipole correction. Its k-mesh is 2×2 shifted for structures and 3×3 for energies, which are extrapolated from a Gaussian smearing of 0.2 eV. Each energy had a search for lower electronic states. rev-vdW-DF2's also tested for a magnet, and the other methods have spin only where it found one. In a bond or a structure the slab's atoms are marked (s) and the layer's (l), and z is from the slab's highest atom under the layer alone. Atoms count as bonded within 1.22 times the sum of their covalent radii plus 0.1 Å, and hollows of different stacking aren't told apart. Wavenumbers are with the slab held still, so by the reduced mass the stretch of a bond to one of its atoms is too low, by up to about half where that atom is much the lighter. The layer is held still too, so the stretch of a heavy atom's bond to one of its light atoms can be several times too low. The layer's copies are spectators, and whatever the equation names is added to them. Every structure has that same count, which stay whole on the slab but are arranged anew, and its energy is taken against the layer alone, as its own search arranged it, which needn't be the lowest way. What is added can squeeze the spectators into the rest of a small cell, which can cost more than on a wide face at this coverage. Only a metal atom that is added, bare or in a complex, may bond to spectators, and not if one of its ligands is their like. Any other bond to one counts as another species, and so as another step. Whether such a layer would form, or last at a process's temperature, isn't tested here.", "the_layer_alone_in_rev-vdW-DF2": {"copies_by_their_bonds": {"Cl to 1 Al and 2 Rh": 4}}, "known_errors": ["Against 9 binding energies of H, O and small molecules on Ru, Rh and Ir, derived from measurements, the mean absolute error was 0.33 eV (29% of the mean size) in rev-vdW-DF2, 0.49 (43%) in r²SCAN+rVV10, 0.33 (29%) in optB88-vdW and 0.29 (25%) in RPBE. In rev-vdW-DF2, all of them were too strong. RPBE's error is mostly that of NH₃ and two alkanes, which it binds too weakly or not at all. In rev-vdW-DF2, 7 differences between them of over 0.2 eV (0.61 on average) were 25% off, and 100% had the right sign. So rev-vdW-DF2 missed our pass mark (0.2 eV and 25%, with differences under 50% off and 85% right in sign). Trends between faces are barely tested. No measured case had a halogen, a precursor or a large ligand, or was on Mo or a compound.", "In all 26 whole reactions that were checked against tabulated enthalpies (of metal halides, carbonyls and RuO₄), all four methods put the way from the gaseous precursor to the film too far uphill, by a mean 1.6 to 1.9 eV a molecule (47% to 57% of the mean size). Their spread doesn't show this error, and how it's shared among the steps is unknown.", "That check is of clean faces. Among spectators only two values were checked, water's binding among O on Ru and CO's barrier to burning among O on Rh (with 0.44 of a layer, against the measured 0.5), and the mean absolute error was 0.18 eV (20% of the mean size) in rev-vdW-DF2, 0.33 (37%) in r²SCAN+rVV10, 0.18 (21%) in optB88-vdW and 0.27 (30%) in RPBE. These are too few for a pass.", "A lower arrangement may exist. A fragment that is no step's reactant has seldom had such a start.", "Of 161 random states and tops on covered faces, a search twice as long from another seed found one lower by over 0.1 eV for 29 (18%), by 1.12 eV at most, and only a higher one for 25. It found one for 1 of the 2 that had none.", "In 14 random cases with no spin in the narrower cells, VASP's r²SCAN+rVV10 gave the saddles' heights over their two ends within 0.008 eV of this program's on average (1.0% of their mean size), and 0.04 eV at worst."], "search": "The learned potential PET-MAD relaxed 64 starts, and then 32 changes to the lowest. Another learned potential relaxed the lowest again. DFT relaxed 5 of the proposed structures.", "reaction": "Al(solid) + CH4(g) → Al(CH3)* + 0.5 H2(g)", "its_energy_eV": {"covered": {"rev-vdW-DF2": -0.87, "r²SCAN+rVV10": -0.77, "optB88-vdW": -1.03, "RPBE": -0.61, "range": "0.42 eV, 51% of their mean size (0.26 eV without RPBE)", "signs": "agree"}, "clean": {"rev-vdW-DF2": -0.95, "r²SCAN+rVV10": -1.01, "optB88-vdW": -1.03, "RPBE": -0.64}}, "rise_from_the_clean_face_eV": {"rev-vdW-DF2": 0.09, "r²SCAN+rVV10": 0.25, "optB88-vdW": 0.0, "RPBE": 0.03, "range": "0.25 eV, of values near zero (0.25 eV without RPBE)", "signs": "too near zero to tell"}, "in_rev-vdW-DF2": {"bonded": "Al to 2 Al and 2 Rh; Al to a spectator's Cl", "bonded_on_the_clean_face": "Al to 2 Al and 2 Rh", "bonds_to_the_slab_Å": {"Al1–Rh(s)": [2.55, 2.59], "Al1–Al(s)": [2.85, 2.99]}, "own_bonds_Å": {"Al1–C2": 1.96, "C2–H3": 1.1, "C2–H4": 1.1, "C2–H5": 1.1}, "bader_charge_e": 1.26, "bader_charges_e": {"Al1": 1.97, "C2": -0.73, "H3": 0.01, "H4": 0.01, "H5": 0.0}, "work_function_eV": {"the_layer_alone": 5.12, "with_it": 5.19}, "wavenumbers_cm-1": "61 88 112 122 212 279 605 633 658 1172 1389 1390 2920 3002 3003", "to_the_nearest_spectators_Å": ["Al1–Cl(l) 2.29", "Al1–Cl(l) 4.52", "Al1–Cl(l) 4.59"], "structure_Å": "Al1 0.00 0.00 2.02; C2 0.93 -0.63 3.62; H3 1.25 0.22 4.25; H4 0.26 -1.26 4.24; H5 1.82 -1.22 3.37; Al(s) -1.82 1.24 0.20; Al(s) 1.75 -1.27 -0.04; Rh(s) 0.80 1.13 -0.12; Rh(s) -0.85 -1.19 -0.11; Cl(l) -1.85 1.16 2.70; Cl(l) 4.50 0.41 1.94; Cl(l) -0.97 4.49 1.89"}, "run_times": ["a search for a fragment's layers with the learned potential PET-MAD (80 atoms): 2,173 s on 16 vCPUs (AMD EPYC).", "anneals by molecular dynamics, and relaxations with a learned potential, and not DFT (68 atoms): 109 s on one shared H100.", "relaxations with a learned potential, and not DFT, 2 runs (68 to 73 atoms): 1 s each on one shared H100.", "rev-vdW-DF2 relaxation of a slab in our DFT code, 10 runs (68 to 73 atoms): 37 to 224 s each on 16 vCPUs (AMD EPYC, Intel Xeon).", "rev-vdW-DF2 single point on a slab in our DFT code, with a search for lower electronic states, 4 runs (68 to 73 atoms): 18 to 285 s each on 16 vCPUs (AMD EPYC).", "a search for a fragment's poses with the learned potential PET-MAD (69 atoms): 145 s on 16 vCPUs (AMD EPYC).", "a search for a fragment's poses among spectators with the learned potential PET-MAD (73 atoms): 146 s on 16 vCPUs (Intel Xeon).", "r²SCAN+rVV10 single point on a slab in our DFT code, with a search for lower electronic states, 2 runs (68 to 73 atoms): 122 to 320 s each on 16 vCPUs (AMD EPYC, Intel Xeon).", "optB88-vdW single point on a slab in our DFT code, with a search for lower electronic states, 2 runs (68 to 73 atoms): 30 to 38 s each on 16 vCPUs (AMD EPYC).", "RPBE single point on a slab in our DFT code, with a search for lower electronic states, 2 runs (68 to 73 atoms): 34 to 77 s each on 16 vCPUs (AMD EPYC).", "rev-vdW-DF2 force constants of an adsorbate by finite differences in our DFT code (73 atoms): 282 s on 16 vCPUs (AMD EPYC)."]}